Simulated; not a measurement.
{"material": "amorphous Nb₀.₇Zr₀.₃O₂.₃₅ on InGaAs₂", "family": "amorphous insulators on silicon, germanium and other cubic channels", "design": {"channel": "InGaAs2", "host": "Nb", "guest": "Zr", "share": 0.3, "nitrogen": 0}, "what": "one cell of amorphous Nb₀.₇Zr₀.₃O₂.₃₅", "formula": "Nb20Zr9O68", "method": "Quenched from the melt with the learned potential PET-MAD, which also gave the vibrations, and relaxed with its cell in r²SCAN (our DFT code). The gap with vibrations is from one snapshot, so its difference from the gap at rest is noisy. A gap is at Γ. It passes over one filled level for every 20 anions, and up to as many empty ones that are spread over fewer than ten atoms. The number of empty levels that are passed over is 1 in r²SCAN, 1 in HSE06, and in dielectric-dependent PBE0 1 at rest and 3 in the snapshot. So those four gaps may not all end on the same level. With 1 empty level passed over in each, and the same filled ones, the gaps would be 3.58, 4.62, 5.26 and 4.53 eV. Our DFT code is version 0.2.0, and VASP is version 6.6.1, in our patched build r10. PET-MAD gives forces in two ways, as the gradient of its energy and by a quicker direct prediction, which needn't agree with it. This cell was quenched with the gradient, and the glasses in the method's own check against measurements with the direct forces. The optical permittivity is from r²SCAN in VASP.", "check_against_measurements": {"summary": "This method failed its check, against internal photoemission from one group on 12 channels and photoemission from seven groups on silicon. Between channels, a change in the insulator's conduction edge over the channel's valence edge was 0.68 eV off (root mean square), where 0.5 was allowed and predicting no change gives 0.70. A change of insulator was 0.69 eV off for electrons, against 0.64, and 0.87 for holes, against 0.92. Without silica, both were about twice as far off as predicting no change. Against internal photoemission, the conduction edges of insulators other than silica lay 0.5 eV too low on silicon, on average, and 0.5 eV too high on germanium. Barriers for holes were 0.7 eV too high on average, and Al₂O₃'s and HfO₂'s on silicon 0.9 to 2.3 eV too high. Nine of the alloy channels weren't compared, SiGe among them. The channel's gap, which the barrier for electrons subtracts, is unchecked, as are the density, the permittivity and the bonds.", "properties": {}}, "caveats": ["By our own rule, a cell is partly crystallised if its cations' strongest Bragg peak is over half a perfect crystal's. Glassy ones have 0.15 to 0.4 of it, and some lie between.", "The hybrid's gaps of these glasses can miss those of real films by about 2 eV either way. Silica's is 9.9 eV against a measured 8.9 (Afanas'ev and Stesmans, 2000)."], "quench_ps": 13.8, "partly_crystallised": false, "density_g_cm3": 4.274, "optical_permittivity_zz": 4.235, "gap_ev": {"r2scan": 3.581, "hse06": 4.619, "dielectric_dependent_pbe0": 5.26, "dielectric_dependent_pbe0_with_vibrations": null}, "cations": {"Nb": {"anions_around": 5.45, "median_bond_angstrom": 1.936}, "Zr": {"anions_around": 6.111, "median_bond_angstrom": 2.125}}, "largest_force_left_ev_angstrom": 0.032, "structure_from_learned_potential": {"lattice_angstrom": [[11.302, 0.0, 0.0], [0.0, 11.302, 0.0], [0.0, 0.0, 11.302]], "sites_fractional": [["O", 0.2589, 0.5414, 0.2632], ["Nb", 0.7991, 0.0554, 0.1453], ["Nb", 0.1936, 0.1374, 0.41], ["Nb", 0.2131, 0.447, 0.4054], ["O", 0.8685, 0.3931, 0.1554], ["O", 0.0848, 0.4682, 0.4929], ["O", 0.8993, 0.1419, 0.8061], ["Nb", 0.8464, 0.4943, 0.016], ["O", 0.3331, 0.2344, 0.9047], ["Zr", 0.0922, 0.0269, 0.1775], ["O", 0.5001, 0.454, 0.9087], ["O", 0.7754, 0.5191, 0.846], ["Nb", 0.0033, 0.1292, 0.6696], ["O", 0.0703, 0.9792, 0.7391], ["O", 0.9152, 0.3671, 0.933], ["O", 0.362, 0.7937, 0.6114], ["O", 0.6207, 0.6954, 0.9025], ["Zr", 0.719, 0.1247, 0.835], ["O", 0.6827, 0.4882, 0.0601], ["O", 0.2413, 0.7383, 0.3924], ["O", 0.8926, 0.0545, 0.5764], ["Nb", 0.7462, 0.8022, 0.9187], ["O", 0.7858, 0.8406, 0.5679], ["Zr", 0.9205, 0.7418, 0.6361], ["O", 0.4981, 0.5539, 0.2478], ["Zr", 0.5157, 0.4532, 0.1068], ["Nb", 0.5302, 0.0089, 0.0573], ["O", 0.8123, 0.1364, 0.0028], ["O", 0.711, 0.9265, 0.0602], ["O", 0.264, 0.8261, 0.9084], ["O", 0.4109, 0.6091, 0.0351], ["O", 0.2785, 0.3722, 0.7045], ["O", 0.0142, 0.856, 0.9664], ["O", 0.3964, 0.0935, 0.1047], ["Zr", 0.1789, 0.4833, 0.1025], ["Zr", 0.277, 0.1948, 0.7328], ["O", 0.9979, 0.7073, 0.2819], ["O", 0.271, 0.2925, 0.4193], ["O", 0.9697, 0.1677, 0.1478], ["Nb", 0.3929, 0.6556, 0.327], ["O", 0.1105, 0.2047, 0.8091], ["O", 0.9152, 0.9487, 0.1849], ["O", 0.4479, 0.2097, 0.6552], ["Nb", 0.1008, 0.8089, 0.3645], ["Nb", 0.9544, 0.3066, 0.2672], ["Zr", 0.4506, 0.6333, 0.5998], ["Nb", 0.2783, 0.213, 0.0578], ["O", 0.8963, 0.5778, 0.5955], ["O", 0.219, 0.1472, 0.2373], ["Nb", 0.395, 0.9512, 0.5984], ["O", 0.029, 0.8078, 0.5113], ["O", 0.2263, 0.4857, 0.9265], ["O", 0.1519, 0.0888, 0.0184], ["O", 0.6108, 0.6443, 0.6788], ["O", 0.7165, 0.9442, 0.8292], ["Zr", 0.0001, 0.214, 0.9528], ["Zr", 0.0087, 0.7314, 0.105], ["O", 0.6902, 0.1334, 0.6553], ["O", 0.3276, 0.0318, 0.4666], ["O", 0.3435, 0.3633, 0.1121], ["O", 0.6869, 0.0378, 0.4096], ["O", 0.7388, 0.3891, 0.5977], ["O", 0.8713, 0.3826, 0.3926], ["Nb", 0.7223, 0.9916, 0.5573], ["O", 0.5655, 0.1001, 0.9326], ["Nb", 0.3378, 0.7484, 0.0474], ["O", 0.5713, 0.3094, 0.2142], ["O", 0.1842, 0.6707, 0.0725], ["O", 0.0059, 0.549, 0.0692], ["O", 0.1336, 0.8572, 0.1803], ["O", 0.596, 0.2605, 0.4633], ["O", 0.5136, 0.4488, 0.6799], ["O", 0.0954, 0.3988, 0.2602], ["O", 0.113, 0.9849, 0.364], ["O", 0.0732, 0.7306, 0.746], ["O", 0.4677, 0.8655, 0.0126], ["Nb", 0.1162, 0.8546, 0.8378], ["Nb", 0.6216, 0.5462, 0.812], ["Nb", 0.5879, 0.2934, 0.6472], ["O", 0.9672, 0.2944, 0.631], ["O", 0.1308, 0.3117, 0.0443], ["O", 0.0399, 0.2022, 0.3838], ["O", 0.3452, 0.5375, 0.4755], ["O", 0.838, 0.6914, 0.0321], ["O", 0.6211, 0.0682, 0.1975], ["O", 0.6476, 0.2916, 0.8017], ["Nb", 0.6347, 0.2017, 0.3181], ["Nb", 0.345, 0.4651, 0.8212], ["O", 0.8448, 0.7579, 0.8007], ["Nb", 0.8913, 0.4173, 0.554], ["O", 0.1598, 0.1496, 0.5879], ["O", 0.5585, 0.9502, 0.6005], ["O", 0.3273, 0.017, 0.7305], ["O", 0.7947, 0.1908, 0.2734], ["O", 0.3604, 0.6127, 0.7568], ["O", 0.379, 0.7759, 0.2097], ["O", 0.4974, 0.7075, 0.4395]]}, "structure_after_r2scan": {"lattice_angstrom": [[11.007, 0.229, -0.211], [0.229, 11.493, 0.084], [-0.211, 0.084, 11.578]], "sites_fractional": [["O", 0.2432, 0.5404, 0.2708], ["Nb", 0.8195, 0.0575, 0.1325], ["Nb", 0.204, 0.1354, 0.4117], ["Nb", 0.2024, 0.4418, 0.4052], ["O", 0.8924, 0.355, 0.1157], ["O", 0.0655, 0.4714, 0.4766], ["O", 0.8852, 0.1871, 0.8041], ["Nb", 0.8342, 0.5166, 0.0255], ["O", 0.3431, 0.2552, 0.9046], ["Zr", 0.1178, 0.0202, 0.1718], ["O", 0.4969, 0.4546, 0.9471], ["O", 0.7103, 0.5487, 0.8992], ["Nb", 0.0026, 0.1467, 0.6831], ["O", 0.0639, 0.9866, 0.749], ["O", 0.9093, 0.4156, 0.9132], ["O", 0.3597, 0.7854, 0.6281], ["O", 0.6195, 0.7722, 0.9067], ["Zr", 0.7073, 0.1418, 0.8256], ["O", 0.7006, 0.4918, 0.115], ["O", 0.2511, 0.746, 0.3938], ["O", 0.8903, 0.0628, 0.5943], ["Nb", 0.7795, 0.8247, 0.9013], ["O", 0.7958, 0.8386, 0.5761], ["Zr", 0.9159, 0.7167, 0.6341], ["O", 0.486, 0.5295, 0.2537], ["Zr", 0.5301, 0.4288, 0.1269], ["Nb", 0.5466, 0.0111, 0.0498], ["O", 0.8014, 0.1565, 0.9992], ["O", 0.7255, 0.9425, 0.0414], ["O", 0.2521, 0.8331, 0.907], ["O", 0.4354, 0.6678, 0.9918], ["O", 0.2775, 0.373, 0.7203], ["O", 0.9809, 0.8469, 0.9464], ["O", 0.4426, 0.1356, 0.1014], ["Zr", 0.1737, 0.4758, 0.1113], ["Zr", 0.278, 0.1934, 0.7336], ["O", 0.0073, 0.7297, 0.2747], ["O", 0.267, 0.2862, 0.4316], ["O", 0.9849, 0.1513, 0.132], ["Nb", 0.3884, 0.6389, 0.333], ["O", 0.1071, 0.2059, 0.818], ["O", 0.9377, 0.9394, 0.1613], ["O", 0.4293, 0.2085, 0.6363], ["Nb", 0.1, 0.8114, 0.3818], ["Nb", 0.9552, 0.2945, 0.2576], ["Zr", 0.4432, 0.6154, 0.6057], ["Nb", 0.2936, 0.2149, 0.054], ["O", 0.8681, 0.5631, 0.583], ["O", 0.2431, 0.1324, 0.2531], ["Nb", 0.3958, 0.9391, 0.6138], ["O", 0.0315, 0.7875, 0.519], ["O", 0.2129, 0.4871, 0.9333], ["O", 0.2007, 0.0837, 0.0302], ["O", 0.5865, 0.6512, 0.7115], ["O", 0.764, 0.9604, 0.8097], ["Zr", 0.9725, 0.258, 0.9562], ["Zr", 0.0156, 0.7366, 0.1034], ["O", 0.6754, 0.1292, 0.6528], ["O", 0.3173, 0.0149, 0.4819], ["O", 0.3433, 0.3678, 0.122], ["O", 0.6979, 0.0277, 0.4184], ["O", 0.7352, 0.3587, 0.5648], ["O", 0.8667, 0.3811, 0.363], ["Nb", 0.729, 0.9899, 0.5699], ["O", 0.5596, 0.0746, 0.9064], ["Nb", 0.3229, 0.7667, 0.0545], ["O", 0.5938, 0.2853, 0.2104], ["O", 0.1905, 0.6568, 0.0717], ["O", 0.9986, 0.5528, 0.0982], ["O", 0.164, 0.859, 0.1308], ["O", 0.58, 0.2354, 0.4457], ["O", 0.5066, 0.443, 0.6073], ["O", 0.0999, 0.3819, 0.2595], ["O", 0.1151, 0.9731, 0.3512], ["O", 0.0703, 0.7297, 0.7425], ["O", 0.4336, 0.9015, 0.0517], ["Nb", 0.1006, 0.8541, 0.8332], ["Nb", 0.5601, 0.62, 0.8662], ["Nb", 0.5699, 0.2928, 0.6211], ["O", 0.9729, 0.3029, 0.6163], ["O", 0.1321, 0.3091, 0.0424], ["O", 0.0423, 0.1883, 0.3755], ["O", 0.3198, 0.5371, 0.4787], ["O", 0.8409, 0.6959, 0.0312], ["O", 0.6446, 0.0523, 0.1962], ["O", 0.6184, 0.2938, 0.7804], ["Nb", 0.6503, 0.1743, 0.3205], ["Nb", 0.3398, 0.4392, 0.8528], ["O", 0.8353, 0.7305, 0.7888], ["Nb", 0.8804, 0.4109, 0.5291], ["O", 0.1569, 0.1498, 0.5988], ["O", 0.5627, 0.939, 0.6049], ["O", 0.3371, 0.0171, 0.739], ["O", 0.8165, 0.1707, 0.2721], ["O", 0.3911, 0.5787, 0.7799], ["O", 0.3863, 0.7486, 0.2122], ["O", 0.4984, 0.6763, 0.45]]}, "notes_on_the_results": {"why_null": "Values of dielectric_dependent_pbe0_with_vibrations that aren't known to be sound are left out."}, "run_times": ["r²SCAN and HSE06 on the channel's crystal in our DFT code (8 atoms): 279 s on 16 vCPUs (AMD EPYC).", "melt and quench of the insulator on the channel with PET-MAD, 10 runs (234 atoms): 508 to 1,313 s each on 16 vCPUs (AMD EPYC, Intel Xeon).", "r²SCAN relaxation of the stack in our DFT code, 10 runs (234 atoms): 307 to 776 s each on 16 vCPUs (AMD EPYC, Intel Xeon).", "melt, quench and vibrations of the glass with PET-MAD, on its energy's gradient, 6 runs (97 atoms): 2,373 to 2,907 s each on 4 vCPUs (AMD EPYC, Intel Xeon).", "r²SCAN relaxation of the glass in our DFT code, 6 runs (97 atoms): 133 to 528 s each on 16 vCPUs (AMD EPYC, Intel Xeon).", "levels of the glass in our DFT code, once with HSE06 and twice with dielectric-dependent PBE0, 6 runs (97 atoms): 214 to 276 s each on 16 vCPUs (AMD EPYC)."]}